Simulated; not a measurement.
{"formula": "CaRu2B2", "space_group": "I4/mmm", "property": "electric field gradients and quadrupole couplings", "method": {"name": "r²SCAN", "program": "dft", "known_error": "In our tests on 74 crystals, 83 quadrupole couplings of various elements lay typically 10% from the measured ones, and within 25% four times in five, though small ones can be far off."}, "notes": ["The gradients are for atoms at rest. Vzz is the tensor's principal value of largest size. A coupling is the size of eQVzz/h, for the isotope's tabulated quadrupole moment Q (Stone, IAEA, INDC(NDS)-0833, 2021)."], "caution": "Some of these results are doubtful; see the notes after them.", "values": {"sites": {"Ca": {"Vzz_1e21_V_per_m2": -4.84, "asymmetry": 0.0, "isotope": "43Ca", "quadrupole_coupling_size_MHz": 4.78, "highest_NQR_line_MHz": 1.02}, "Ru": {"Vzz_1e21_V_per_m2": 16.9, "asymmetry": 0.0, "isotope": "101Ru", "quadrupole_coupling_size_MHz": 188, "highest_NQR_line_MHz": 56.5}, "B": {"Vzz_1e21_V_per_m2": 1.9, "asymmetry": 0.0, "Vzz_axis": "along c", "isotope": "11B", "quadrupole_coupling_size_MHz": 1.87, "highest_NQR_line_MHz": 0.935}}}, "structure": {"cell": {"a": 3.98, "c": 9.786}, "sites": [["Ca", "2a", 0, 0, 0], ["Ru", "4d", 0, 0.5, 0.25], ["B", "4e", 0, 0, 0.3126]], "relaxed_in": "r²SCAN", "starting_structure": "a calculated one, made by putting other elements into a structure from the Materials Project or the Crystallography Open Database and relaxing it with the learned potential PET-OMat"}, "ground_state": {"method": "r²SCAN", "program": "dft", "energy_above_hull_meV_per_atom": 0, "magnetic_order": "none"}, "notes_on_the_results": {"notes": ["By Löwdin's projections, B's p orbital along the axis of Vzz holds 0.68 electrons, and the two across it 0.88 each on average. These counts move charge from anions to cations, so they compare only between sites with like neighbours, and to about 0.03 electron. In our tests an imbalance of under 0.2 electron followed the gradient poorly.", "At Ca and Ru, a coarser mesh of k-points may change the gradient by up to a quarter, or by 0.04 × 10²¹ V/m² where it is small."]}, "run_times": {"this_property": ["r²SCAN single point with electric field gradients, 2 runs (5 atoms): 13 s (3,087 k-points) and 18 s (5,400 k-points) on 4 vCPUs (AMD EPYC).", "r²SCAN single point (5 atoms, 1,125 k-points): 8 s on 4 vCPUs (AMD EPYC).", "Together these used 2.6 vCPU-minutes."]}}